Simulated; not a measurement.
{"formula": "BaSnF6", "space_group": "R-3", "property": "point defect", "of": {"defect": "interstitial F"}, "method": {"name": "r²SCAN supercell at one k-point, searched from several starting structures in PBEsol, relaxed in VASP, given its energies by single points in our DFT code, corrected for its size, and set against HSE06's band edges", "program": "VASP 6.6.1 for the supercells' structures, with our DFT code for their energies, our DFT code for the band edges and the permittivity, and pydefect 0.10.1 for the correction", "known_error": "This sort of defect wasn't checked systematically, but donors' levels deeper than 0.1 eV were 0.4 eV from measured ones on average, and anion vacancies' 0.6 eV; formation energies were 0.5 eV off for Schottky and Frenkel pairs, nearly all in halides, and a like calculation of neutral oxygen vacancies was 0.8 eV off. All those tests but the oxygen vacancies' had VASP's energies for the supercells, and not our DFT code's. The cells weren't relaxed again in our DFT code, which would usually change the energies only slightly. A capture's relaxation and emission peak are more sensitive to that."}, "notes": ["Charges from +1 to −1 were calculated, in a supercell of 64 atoms whose images lie 9.9 Å apart. There, at one mean-value k-point, away from Γ, VASP relaxed nine defect structures with PBEsol, and then, with r²SCAN, the best at each charge that the defect held. A relaxation stops, often at its first step in the second functional, once it is predicted to gain under 4 meV more in the first or 8 meV in the second, and that gain is counted. One that runs out of steps may have up to 50 meV left. The size correction (after Kumagai and Oba) uses a static permittivity of 8.5 to 8.6 by axis.", "The remaining notes are on the crystal's structure and ground state.", "The gap of a halide in r²SCAN is typically 25 to 35% too narrow, by our tests."], "caution": "Some of these results are doubtful; see the notes after them.", "values": {"host_band_gap_eV": 7.85, "stable_charges": [1, 0, -1], "transition_levels": [{"charges": "+1/0", "above_valence_band_eV": 1.71, "below_conduction_band_eV": 6.13}, {"charges": "0/-1", "above_valence_band_eV": 2.85, "below_conduction_band_eV": 5.0}], "formation_energy_with_fermi_level_at_valence_band_top_eV": {"+1": 0.66, "0": 2.38, "-1": 5.23}, "formation_energy_with_fermi_level_in_mid_gap_eV": 1.3, "growth_for_these_energies": {"favours_the_defect": "most", "chemical_potentials_from_elements_at_0_K_eV": {"F": -1.09}, "in_equilibrium_with": ["F₂ gas at 1000 K and 1 bar"]}, "opposite_growth": {"chemical_potentials_from_elements_at_0_K_eV": {"F": -3.47}, "in_equilibrium_with": ["solid BaSnF₄ from the Materials Project"], "adds_to_formation_energy_eV": 2.38}, "unpaired_electrons": {"+1": 0, "0": 1, "-1": 0}, "capture_of_a_carrier": {"charge_before": 0, "captures": "electron", "zero_phonon_line_eV": 5.0, "relaxation_energy_eV": null, "mean_phonon_energy_meV": null, "huang_rhys_factor": null, "classical_barrier_to_nonradiative_capture_eV": null, "emission_peak_if_radiative_eV": null, "emission_width_at_300_K_eV": null}}, "structure": {"cell": {"a": 7.407, "c": 7.383}, "sites": [["Ba", "3a", 0, 0, 0], ["Sn", "3b", 0, 0, 0.5], ["F", "18f", 0.0669, 0.2346, 0.6657]], "relaxed_in": "r²SCAN", "starting_structure": "a calculated one from the Materials Project"}, "ground_state": {"method": "r²SCAN", "program": "our DFT code", "energy_above_hull_meV_per_atom": 0, "magnetic_order": "none"}, "notes_on_the_results": {"notes": ["Aligned by the mean electrostatic potential, HSE06's valence-band top lies 1.13 eV below r²SCAN's, and its conduction-band bottom 0.34 eV above r²SCAN's, whose gap is 6.38 eV with the supercell's settings. These values leave out spin–orbit coupling, which hardly changes the ground state's gap. Unless it is said below, a deep level stays put while those edges move, so its depth changes by that edge's shift.", "The formation energies and levels are from single points in our DFT code with r²SCAN, at the same k-point, on the structures that VASP relaxed: the perfect cell's and the defect's at charges of +1, 0 and −1. The elements' energies are our DFT code's too, as the chemical potentials are. The structures, the spins, the orbitals that decide which states count and the relaxation that follows a capture are VASP's. So are r²SCAN's own gap and band edges above, and the energy by which the perfect crystal traps a carrier, which therefore compares only roughly with the energies here.", "At a charge of −1, it has 1 Sn at 2.02 Å, 3 F at 2.33 to 2.43 Å and 1 Ba at 2.55 Å. At a charge of 0, with one unpaired electron and 85% of the atoms' spin on two F, it has 2 F at 1.95 to 2.18 Å and 1 Sn at 2.20 Å, and one F atom has moved 1.0 Å away from it. At a charge of +1, it has 2 F at 1.66 to 1.75 Å.", "From its element at 0 K, whatever else that would form, it costs 1.09 eV less.", "At a charge of 0 the defect can capture an electron from the conduction-band bottom, which frees 5.00 eV. The energy that the atoms then give to phonons is too sensitive to the small forces that were left on the initial structure, so it isn't given, and nor is what follows from it. Any error in HSE06's gap passes into these energies. The electron is taken from its band's edge, though by this method it first traps itself in this crystal, by 1.26 eV, which would lower the zero-phonon line by as much.", "F₂ is taken as no richer than at 1000 K and 1 bar, and all else is at 0 K. With the Fermi level less than 2.62 eV below the conduction-band bottom its energy is below zero, so it would form until it had pushed the Fermi level back.", "By this method, the last hole at a charge of +1 is bound hardly more deeply, if at all, than one that traps itself in the perfect crystal, which gains 1.67 eV with its self-interaction avoided. So it may belong or pass to the host, and that charge may not be stable. Each charge's spin was chosen at a k-point that splits degenerate levels, and in PBEsol unless another came close there, so a higher one may be the true one. Only its likeliest places were calculated, so a lower one may have been missed. Only the nearest neighbours are listed, so longer bonds may be left out. HSE06 often makes so wide a gap too narrow, by a few tenths of an eV or, in the widest, by over 2 eV, so levels may lie further from one edge or both than is given, and one just inside the true gap may be missed. The edges' error also passes into the formation energies of charged states, and of those with a shallow or localised carrier."]}, "run_times": {"this_property": ["Our DFT code, r²SCAN single point, 5 runs: from 6 s (8 atoms, 81 k-points) to 40 s (65 atoms, 1 k-point, spin-polarised) on 4 vCPUs, summing to 2.1 min.", "Our DFT code, HSE06 single point (8 atoms, 54 k-points): 15 s on 16 vCPUs (AMD EPYC).", "Our DFT code, r²SCAN single point with band energies (8 atoms, 160 k-points, bands at 4 k-points): 7 s on 4 vCPUs (AMD EPYC).", "Our DFT code, r²SCAN DFPT Γ-point phonons, permittivity and Born charges with their ground state (8 atoms, 81 k-points, further k-points of its own for the field's response): 13 s on 16 vCPUs (AMD EPYC).", "pydefect, finite-size charge corrections, 11 runs: 2 to 4 s each on 4 vCPUs (Intel Xeon), summing to 29 s.", "Its runs, timed or not, include those on the perfect crystal, and any on an element, but not those behind its hull of competing phases."]}}